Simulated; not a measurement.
{"guest": "Ag", "face": "Mo(100)", "about": "Ag in place of Mo, from the face inwards. That bears on whether it gathers at the face of a growing film of Mo, or is buried in it.", "method": "Plane-wave PAW DFT in VASP 6.6.1, with its usual datasets at 450 eV. rev-vdW-DF2 made the structures, from the proposals of the learned potential PET-MAD. RPBE, BEEF-vdW and r²SCAN+rVV10 are single points on those, with all lengths scaled to each one's own lattice. The face is an ideal one, in a small cell with no other defect, and energies are electronic unless they say otherwise. The slab is Mo56, 9.3 Å thick with its lowest 16 atoms held, in a cell of 0.79 nm² by 22.9 Å. Its k-mesh is 3×3 for structures and 4×4 shifted for energies, which are extrapolated from a Gaussian smearing of 0.2 eV, and have a dipole correction. The slab's runs have no spin, and each state was tested for a magnet from one start in rev-vdW-DF2. Against rev-vdW-DF2's, lengths are +0.9% in RPBE, +0.6% in BEEF-vdW, +0.0% in r²SCAN+rVV10. The guest is counted from solid Ag, and the atom that it replaces from solid Mo.", "search": "One Mo atom was replaced in each of 4 of its planes. At each site, PET-MAD relaxed 32 starts up to 1.5 Å off the site, and DFT the lowest one or two that stayed within 2.4 Å of it and left the other atoms on theirs. Any structure in which whole planes of the film had slid was set aside, even if lower, since these values are for the unfaulted film. The guest may be lower between the atoms, on top of the face, or where a neighbour has filled the site, none of which is sought here, and nor is any barrier.", "known_errors": ["Our check against measurements, mostly quoted ones, had only lone atoms in pure metals, with no halogen and only two on a lattice site. It added the interstitials' zero-point energies. For the deepest H's energy against the enthalpy of solution in the bulk, in 14 cases (H), rev-vdW-DF2 was off by a mean 0.11 eV (24% of their mean size), and by 21% in the changes between them, which met our mark. The first figure is 42% in RPBE, 52% in BEEF-vdW and 23% in r²SCAN+rVV10. For the face's state against the deepest, beside the enthalpy of segregation, in 15 cases (C, S, Si and H), rev-vdW-DF2 was off by a mean 0.29 eV (23% of their mean size), and by 56% in the changes between them, which missed our mark. The first figure is 25% in RPBE, 25% in BEEF-vdW and 30% in r²SCAN+rVV10. Those on a lattice site were off by 0.70 eV (50%) and 0.75 eV (79%), against measurements that we had marked beforehand as weak.", "In random samples, the differences between a case's states and tops moved by a mean 0.01 eV (1% of their mean size) and at most 0.10 eV, in 174 cases, with two more k-points each way in rev-vdW-DF2. Lone atoms' formation energies then moved by a mean 0.01 eV (1% of their mean size) and at most 0.14 eV, in 171 cases. The Bader charges' grid wasn't tested.", "Our DFT code, a second code with its own datasets, differed on the energies between states and tops by a mean 0.02 eV (1% of their mean size) and at most 0.14 eV, in 122 cases, and in r²SCAN+rVV10 by a mean 0.02 eV (1% of their mean size) and at most 0.15 eV, in 122 cases. It didn't repeat the formation energies.", "On lattice sites, a larger slab moved those differences in rev-vdW-DF2 by a mean 0.11 eV (13% of their mean size) and at most 0.53 eV, in 18 cases, and the formation energies by a mean 0.09 eV (5% of their mean size) and at most 0.59 eV, in 20 cases.", "Between the atoms, a larger slab moved those differences in rev-vdW-DF2 by a mean 0.08 eV (4% of their mean size) and at most 0.37 eV, in 9 cases, and the formation energies by a mean 0.05 eV (4% of their mean size) and at most 0.20 eV, in 9 cases.", "With three times the starts, on the same potential, 1 of 119 states and 1 of 15 tops were new or over 0.05 eV lower."], "sites": [{"site_under_the_outermost_atoms_Å": 0.0, "the_guest_lies": "in the site", "formation_energy_eV": {"rev-vdW-DF2": -0.67, "RPBE": -0.63, "BEEF-vdW": -0.63, "r²SCAN+rVV10": -0.49, "range": "0.18 eV, 30% of their mean size", "signs": "agree"}, "energy_over_that_at_4.6_Å_eV": {"rev-vdW-DF2": -2.67, "RPBE": -2.75, "BEEF-vdW": -2.8, "r²SCAN+rVV10": -2.66, "range": "0.14 eV, 5% of their mean size", "signs": "agree"}, "in_rev-vdW-DF2": {"move_off_the_site_Å": 0.38, "height_over_the_clean_face's_outermost_atoms_Å": 0.31, "nearest_neighbours_Å": {"Mo": [2.85, 2.85, 2.85, 2.85, 3.15, 3.16, 3.16, 3.16, 3.31]}, "bader_charge_e": -0.42, "largest_move_of_a_film_atom_Å": 0.24, "it_and_its_neighbours_Å": "Ag 0.00 0.00 0.31; Mo 0.00 2.26 -1.43; Mo 2.26 0.00 -1.43; Mo -2.26 0.00 -1.43; Mo 0.00 -2.26 -1.43; Mo 2.22 2.21 -0.06; Mo -2.22 2.21 -0.06; Mo 2.22 -2.22 -0.06; Mo -2.22 -2.22 -0.06; Mo 0.00 0.00 -3.00"}}, {"site_under_the_outermost_atoms_Å": 1.4, "the_guest_lies": "in the site", "formation_energy_eV": {"rev-vdW-DF2": 1.43, "RPBE": 1.51, "BEEF-vdW": 1.53, "r²SCAN+rVV10": 1.6, "range": "0.17 eV, 11% of their mean size", "signs": "agree"}, "energy_over_that_at_4.6_Å_eV": {"rev-vdW-DF2": -0.57, "RPBE": -0.61, "BEEF-vdW": -0.64, "r²SCAN+rVV10": -0.57, "range": "0.07 eV, 12% of their mean size", "signs": "agree"}, "in_rev-vdW-DF2": {"move_off_the_site_Å": 0.4, "height_over_the_clean_face's_outermost_atoms_Å": -1.04, "nearest_neighbours_Å": {"Mo": [2.89, 2.9, 2.9, 2.9, 2.97, 2.97, 2.97, 2.97, 3.11, 3.11, 3.11, 3.11, 3.52]}, "bader_charge_e": -0.57, "largest_move_of_a_film_atom_Å": 0.66, "it_and_its_neighbours_Å": "Ag 0.00 0.00 -1.04; Mo -2.66 0.00 0.10; Mo 0.00 2.66 0.10; Mo 0.00 -2.66 0.10; Mo 2.66 0.00 0.10; Mo 0.00 -2.21 -3.03; Mo 2.21 0.00 -3.03; Mo -2.21 0.00 -3.03; Mo 0.00 2.21 -3.03; Mo -2.18 -2.18 -1.41; Mo 2.18 -2.18 -1.41; Mo -2.18 2.18 -1.41; Mo 2.18 2.19 -1.41; Mo 0.00 0.00 -4.56"}}, {"site_under_the_outermost_atoms_Å": 3.0, "the_guest_lies": "in the site", "formation_energy_eV": {"rev-vdW-DF2": 1.89, "RPBE": 1.98, "BEEF-vdW": 2.03, "r²SCAN+rVV10": 2.1, "range": "0.21 eV, 11% of their mean size", "signs": "agree"}, "energy_over_that_at_4.6_Å_eV": {"rev-vdW-DF2": -0.11, "RPBE": -0.13, "BEEF-vdW": -0.14, "r²SCAN+rVV10": -0.07, "range": "0.07 eV, 62% of their mean size", "signs": "agree"}, "in_rev-vdW-DF2": {"move_off_the_site_Å": 0.03, "height_over_the_clean_face's_outermost_atoms_Å": -3.05, "nearest_neighbours_Å": {"Mo": [2.75, 2.77, 2.77, 2.78, 2.79, 2.81, 2.82, 2.82, 2.99, 3.1, 3.11, 3.11, 3.15, 3.15]}, "bader_charge_e": -0.55, "largest_move_of_a_film_atom_Å": 0.18, "it_and_its_neighbours_Å": "Ag 0.00 0.00 -3.05; Mo 2.26 0.00 -4.62; Mo -0.02 -2.28 -4.62; Mo -0.02 2.28 -4.62; Mo -2.30 0.00 -4.62; Mo -2.26 0.00 -1.40; Mo 2.24 0.00 -1.35; Mo -0.01 2.27 -1.37; Mo -0.01 -2.27 -1.37; Mo 0.04 0.00 -0.06; Mo -0.02 0.00 -6.15; Mo 2.18 -2.21 -3.05; Mo 2.18 2.21 -3.05; Mo -2.24 -2.22 -3.03; Mo -2.24 2.22 -3.03"}}, {"site_under_the_outermost_atoms_Å": 4.6, "the_guest_lies": "in the site", "formation_energy_eV": {"rev-vdW-DF2": 2.0, "RPBE": 2.11, "BEEF-vdW": 2.17, "r²SCAN+rVV10": 2.17, "range": "0.17 eV, 8% of their mean size", "signs": "agree"}, "in_rev-vdW-DF2": {"move_off_the_site_Å": 0.01, "height_over_the_clean_face's_outermost_atoms_Å": -4.6, "nearest_neighbours_Å": {"Mo": [2.78, 2.79, 2.79, 2.79, 2.79, 2.79, 2.8, 2.8, 3.1, 3.12, 3.12, 3.13, 3.13, 3.13]}, "bader_charge_e": -0.61, "largest_move_of_a_film_atom_Å": 0.07, "it_and_its_neighbours_Å": "Ag 0.00 0.00 -4.60; Mo 2.27 0.00 -6.22; Mo -0.01 2.27 -6.21; Mo -0.01 -2.27 -6.21; Mo -2.28 0.00 -6.21; Mo -2.27 0.00 -2.97; Mo 2.28 0.00 -2.99; Mo -0.01 -2.28 -2.99; Mo -0.01 2.28 -2.99; Mo 0.02 0.00 -1.50; Mo 2.20 -2.21 -4.59; Mo 2.20 2.21 -4.59; Mo -2.22 -2.21 -4.59; Mo -2.22 2.21 -4.59; Mo -0.01 0.00 -7.73"}}], "doubts": ["Some of these results are doubtful; see the notes after them."], "notes_on_the_results": {"doubts": ["The state at 1.4 Å may be a magnet, as its test with spin gave no usable energy."]}, "run_times": ["rev-vdW-DF2 single points on a crystal at several volumes in VASP, 2 runs (1 atoms): 347 to 353 s each on 16 vCPUs (AMD EPYC).", "RPBE single points on a crystal at several volumes in VASP, 2 runs (1 atoms): 25 to 27 s each on 16 vCPUs (AMD EPYC).", "BEEF-vdW single points on a crystal at several volumes in VASP, 2 runs (1 atoms): 414 to 420 s each on 16 vCPUs (AMD EPYC).", "r²SCAN+rVV10 single points on a crystal at several volumes in VASP, 2 runs (1 atoms): 94 to 118 s each on 16 vCPUs (AMD EPYC).", "a search with the learned potential PET-MAD, 5 runs (56 atoms): 60 to 72 s each on 16 vCPUs (AMD EPYC).", "rev-vdW-DF2 relaxation of a slab in VASP, with the learned potential PET-MAD choosing the steps, 7 runs (56 atoms): 1,482 to 3,651 s each on 16 vCPUs (AMD EPYC, Intel Xeon).", "rev-vdW-DF2 single point on a slab in VASP, with Bader's charges by critic2, 5 runs (56 atoms): 714 to 1,481 s each on 16 vCPUs (AMD EPYC, Intel Xeon).", "RPBE, BEEF-vdW and r²SCAN+rVV10 single points on a slab in VASP, 5 runs (56 atoms): 2,665 to 6,442 s each on 16 vCPUs (AMD EPYC).", "rev-vdW-DF2 test for spin in VASP, 5 runs (56 atoms): 4,058 to 21,964 s each on 16 vCPUs (AMD EPYC, Intel Xeon)."]}